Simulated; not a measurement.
{"material": "amorphous SiO₂/largely crystalline HfO₂ with an oxide layer of 50% Al and 50% Ra", "family": "dipole layers between amorphous silica and largely crystalline hafnia", "design": {"dopant": "Ra", "codopant": "Al", "share": 50}, "added_cations_1e14_per_cm2": {"Al": 3.63, "Ra": 3.63}, "method": "Learned potentials made this structure. NEP89 quenched the two films, and PET-MAD relaxed them, and then, with every mass set to 25 u, melted the middle of the stack at 5000 K, held it at 3200 K for 4.5 ps, cooled it to 1400 K in 9 ps and then to 100 K, and relaxed it. r²SCAN at 500 eV (PAW, Γ point, dipole correction) then relaxed it for up to 12 steps, towards 0.12 eV/Å. Atoms tagged 0 stayed where the potentials put them, and those tagged 2 moved as one body. The undoped stacks' and crystalline oxides' values were calculated beforehand in the DFT code, with the same PAW files. A threshold shift is the vacuum step of a blank, which is the same stack with a layer of HfO₂, less this stack's.", "check_against_measurements": "This method missed its check: for six elements, differences between mean shifts were 0.32 V off, where 0.25 was allowed and predicting no change gives 0.44. That supports a large change's direction, and not its size. The other quantities are unchecked. Measured with Al alone, in other stacks: +40 mV for each 10¹⁴/cm² (Suarez-Segovia et al., IEEE Electron Device Letters), and +0.12 V for 0.56 nm of its oxide (Zheng et al., IEEE Transactions on Electron Devices, 2022). No measured shift was compared for Ra.", "limits": "There is no silicon channel, gate metal or fixed charge, and the layer was put at the interface by hand. The potentials have no explicit long-range electrostatics. PET-MAD's energies favour large dipoles more than r²SCAN's do, so it probably exaggerates differences between layers. The slab's free faces can set its gap. The melt's height is fixed by an assumed volume for each oxide, which the added thickness mostly repeats.", "note": "This is one small glass. Its step scatters from glass to glass by 0.6 to 1.2 V, depending on the layer, so only the mean of many is a prediction. A state's shares are as the DFT code divides it among the atoms, and another division would give other shares.", "zero_of_the_shifts": "The blank only adds HfO₂ to HfO₂, which should shift nothing, yet its vacuum step lies 0.26 ± 0.05 V from that of the stack with no layer, for an unknown cause. So the zero of these shifts is unsure by about that much, and those from the blank were mostly more negative than the measured ones.", "threshold_shift_of_all_cells_V": {"mean": -0.494, "standard_error": 0.077, "cells": 127, "mean_from_the_stack_with_no_layer": -0.227}, "r2SCAN": {"vacuum_step_hafnia_less_silica_eV": -0.345, "slab_gap_eV": 4.324, "highest_filled_state_shares": {"Si": 0.05, "O": 0.94, "Hf": 0.01, "Ra": 0.0, "Al": 0.0}, "lowest_empty_state_shares": {"Si": 0.14, "O": 0.64, "Hf": 0.09, "Ra": 0.05, "Al": 0.09}, "threshold_shift_V": -1.163, "largest_force_left_eV_per_angstrom": 0.1, "dopants": {"Al": {"effective_coordination_number": 3.7, "oxygen_bond_angstrom": 1.746, "share_of_its_oxygens_on_Si": 0.15, "share_of_its_oxygens_on_Hf": 0.69}, "Ra": {"effective_coordination_number": 6.05, "oxygen_bond_angstrom": 2.821, "share_of_its_oxygens_on_Si": 0.29, "share_of_its_oxygens_on_Hf": 0.71}}, "Si_O_Si_bridges": 44, "oxygens_on_one_Si": 7, "O_O_bonds": 0}, "structure_from_the_learned_potentials": {"cell_angstrom": [10.5, 10.5, 29.0], "elements": "Si O O O O O O Si O Si O O Si O Si Si O O O O O O O Si O Si Si Si O Si O O Si O Si O O O Si Si O O O O O O Si Si O O O O O O Si Si O O O O O Si Si O O O O Si O Si O Si O Hf Hf O Hf Hf Hf O O Hf Hf O O Hf Hf O Hf O O O O O O O Hf O Hf Hf O O O Hf O O O O O O Hf O O Hf O O O Hf O O O Hf O O O Hf O Hf O O O O O O O Hf Hf O Hf Hf O O O O Ra O O Al O Ra O Al O Ra O O O Al Ra O Al O", "tags": "000101010101000101100110101010011100000101101001111000110010110010111110122221212221221211212122211112212211221111111222222112211121212112212111111111111111111111", "positions_angstrom": [[4.192, 7.309, 6.15], [10.113, 2.678, 6.826], [5.676, 0.878, 5.028], [4.389, 4.546, 11.943], [7.445, 2.252, 6.533], [4.045, 7.096, 11.99], [2.158, 2.069, 6.304], [5.432, 8.011, 11.794], [2.629, 6.923, 5.922], [10.071, 4.925, 13.245], [1.363, 6.406, 8.25], [1.447, 8.542, 14.38], [7.486, 5.762, 8.484], [6.693, 7.176, 8.371], [5.198, 10.013, 5.847], [8.538, 0.257, 9.672], [8.448, 8.192, 6.283], [7.532, 5.378, 10.046], [8.921, 7.542, 10.734], [10.499, 6.681, 5.883], [5.989, 3.708, 5.16], [3.633, 2.643, 10.416], [10.196, 5.056, 9.994], [3.377, 1.341, 7.1], [0.102, 1.606, 13.322], [1.363, 6.176, 6.623], [0.068, 2.46, 11.952], [5.959, 2.256, 5.91], [5.461, 9.176, 12.862], [1.162, 3.162, 6.986], [6.44, 9.789, 6.868], [2.308, 5.552, 10.582], [1.072, 5.512, 9.563], [9.776, 10.12, 10.6], [8.837, 1.728, 7.131], [5.156, 6.067, 5.79], [8.263, 9.516, 8.686], [6.666, 4.734, 7.53], [5.213, 7.354, 8.988], [0.539, 7.872, 13.3], [4.788, 8.552, 5.244], [6.292, 2.873, 11.225], [4.696, 5.972, 9.69], [4.737, 2.256, 7.01], [7.391, 0.547, 10.781], [1.644, 3.34, 8.542], [6.424, 5.077, 5.936], [7.512, 1.894, 11.706], [9.009, 2.456, 11.424], [4.505, 1.993, 12.86], [0.376, 6.3, 13.614], [8.926, 6.031, 7.801], [8.643, 1.626, 8.738], [3.774, 10.405, 6.516], [4.707, 2.989, 11.596], [8.037, 6.272, 11.296], [4.245, 7.67, 7.748], [7.83, 5.786, 5.436], [5.302, 8.449, 10.201], [1.404, 4.589, 6.3], [9.534, 8.638, 13.018], [9.844, 8.697, 11.362], [8.938, 6.659, 6.29], [8.978, 0.225, 6.518], [0.504, 3.986, 12.297], [2.813, 1.052, 8.597], [0.902, 8.204, 11.674], [2.28, 2.219, 9.633], [1.14, 1.915, 10.767], [3.836, 5.782, 11.054], [6.708, 6.97, 12.003], [8.029, 9.513, 7.076], [5.552, 0.82, 15.428], [9.528, 1.56, 23.545], [4.28, 9.393, 22.444], [0.781, 7.954, 23.969], [6.029, 1.558, 23.546], [2.402, 5.572, 19.75], [9.528, 6.809, 23.544], [4.238, 9.688, 20.356], [2.53, 8.277, 22.152], [7.778, 9.396, 22.448], [2.529, 6.806, 23.541], [4.014, 8.735, 16.195], [0.775, 5.514, 23.911], [0.779, 4.143, 22.443], [9.524, 5.788, 19.782], [7.774, 5.516, 23.918], [4.312, 0.052, 16.788], [1.098, 1.452, 19.74], [7.78, 2.708, 23.972], [2.847, 0.883, 15.68], [6.029, 3.029, 22.156], [7.898, 6.994, 20.172], [7.78, 7.958, 23.972], [4.278, 7.955, 23.97], [7.777, 4.146, 22.446], [5.67, 7.316, 19.06], [7.597, 8.382, 18.669], [9.68, 0.117, 19.81], [7.669, 9.89, 20.243], [2.529, 3.026, 22.151], [4.277, 2.705, 23.97], [7.866, 3.12, 18.252], [7.774, 0.267, 23.92], [9.517, 0.307, 21.961], [6.298, 2.192, 19.025], [9.264, 9.46, 18.271], [0.781, 2.705, 23.969], [2.524, 0.302, 21.959], [2.451, 10.488, 19.722], [10.307, 0.23, 15.645], [5.718, 3.578, 14.681], [5.794, 0.408, 19.746], [2.184, 4.179, 18.32], [9.569, 4.379, 18.23], [4.824, 5.876, 15.8], [0.779, 9.393, 22.444], [9.527, 8.281, 22.156], [6.024, 0.306, 21.96], [0.775, 0.264, 23.913], [4.279, 4.144, 22.443], [2.525, 5.552, 21.959], [9.228, 1.906, 19.066], [8.938, 6.821, 17.892], [6.029, 6.806, 23.545], [6.023, 5.555, 21.958], [6.208, 5.619, 19.917], [4.358, 4.746, 20.172], [3.161, 6.688, 18.226], [4.279, 0.264, 23.916], [7.811, 4.338, 20.252], [6.03, 8.279, 22.157], [6.046, 9.861, 18.061], [9.516, 5.556, 21.959], [9.777, 2.175, 15.258], [0.562, 3.065, 18.698], [9.528, 3.03, 22.156], [2.529, 1.557, 23.543], [4.782, 7.268, 17.211], [4.278, 5.513, 23.914], [0.712, 2.32, 16.759], [6.836, 7.694, 16.804], [0.753, 6.742, 19.561], [4.299, 3.441, 17.154], [3.977, 1.012, 18.598], [8.714, 5.4, 12.466], [7.725, 6.125, 16.843], [1.906, 10.05, 17.774], [7.525, 9.406, 14.694], [6.738, 4.956, 17.862], [6.095, 5.195, 14.852], [0.79, 9.463, 20.332], [2.914, 10.298, 13.102], [8.159, 2.417, 16.401], [7.655, 5.774, 15.165], [9.825, 4.068, 14.573], [1.295, 0.615, 16.48], [0.867, 7.669, 16.968], [7.311, 1.541, 13.291], [5.791, 1.967, 14.124], [0.681, 4.318, 20.358]]}, "structure_after_r2SCAN": {"cell_angstrom": [10.5, 10.5, 29.0], "elements": "Si O O O O O O Si O Si O O Si O Si Si O O O O O O O Si O Si Si Si O Si O O Si O Si O O O Si Si O O O O O O Si Si O O O O O O Si Si O O O O O Si Si O O O O Si O Si O Si O Hf Hf O Hf Hf Hf O O Hf Hf O O Hf Hf O Hf O O O O O O O Hf O Hf Hf O O O Hf O O O O O O Hf O O Hf O O O Hf O O O Hf O O O Hf O Hf O O O O O O O Hf Hf O Hf Hf O O O O Ra O O Al O Ra O Al O Ra O O O Al Ra O Al O", "tags": "000101010101000101100110101010011100000101101001111000110010110010111110122221212221221211212122211112212211221111111222222112211121212112212111111111111111111111", "positions_angstrom": [[4.192, 7.309, 6.15], [10.113, 2.678, 6.826], [5.676, 0.878, 5.028], [4.444, 4.57, 11.882], [7.445, 2.252, 6.533], [3.969, 7.112, 11.926], [2.158, 2.069, 6.304], [5.335, 8.041, 11.764], [2.629, 6.923, 5.922], [10.021, 4.98, 13.18], [1.363, 6.406, 8.25], [1.514, 8.567, 14.186], [7.486, 5.762, 8.484], [6.693, 7.176, 8.371], [5.198, 10.013, 5.847], [8.554, 0.259, 9.673], [8.448, 8.192, 6.283], [7.49, 5.391, 10.041], [8.792, 7.608, 10.683], [10.499, 6.681, 5.883], [5.989, 3.708, 5.16], [3.738, 2.7, 10.301], [10.169, 5.058, 9.945], [3.377, 1.341, 7.1], [0.131, 1.662, 13.229], [1.363, 6.176, 6.623], [0.112, 2.537, 11.893], [5.959, 2.256, 5.91], [5.346, 9.237, 12.778], [1.162, 3.162, 6.986], [6.44, 9.789, 6.868], [2.305, 5.487, 10.56], [1.052, 5.534, 9.574], [9.822, 10.114, 10.53], [8.837, 1.728, 7.131], [5.156, 6.067, 5.79], [8.263, 9.516, 8.686], [6.666, 4.734, 7.53], [5.213, 7.354, 8.988], [0.566, 7.867, 13.174], [4.788, 8.552, 5.244], [6.385, 2.931, 11.106], [4.679, 5.972, 9.653], [4.737, 2.256, 7.01], [7.453, 0.566, 10.821], [1.644, 3.34, 8.542], [6.424, 5.077, 5.936], [7.593, 1.976, 11.657], [9.078, 2.519, 11.306], [4.633, 2.044, 12.752], [0.332, 6.329, 13.584], [8.926, 6.031, 7.801], [8.643, 1.626, 8.738], [3.774, 10.405, 6.516], [4.804, 3.032, 11.5], [7.945, 6.332, 11.277], [4.245, 7.67, 7.748], [7.83, 5.786, 5.436], [5.283, 8.466, 10.165], [1.404, 4.589, 6.3], [9.569, 8.671, 12.938], [9.826, 8.683, 11.291], [8.938, 6.659, 6.29], [8.978, 0.225, 6.518], [0.508, 4.068, 12.252], [2.813, 1.052, 8.597], [0.854, 8.087, 11.513], [2.341, 2.258, 9.618], [1.24, 1.966, 10.776], [3.824, 5.781, 11.019], [6.606, 6.983, 12.001], [8.029, 9.513, 7.076], [5.457, 0.986, 15.281], [9.288, 1.927, 23.303], [4.04, 9.76, 22.202], [0.541, 8.321, 23.727], [5.789, 1.925, 23.304], [2.18, 5.816, 19.455], [9.288, 7.176, 23.302], [4.014, 10.019, 20.134], [2.29, 8.643, 21.91], [7.538, 9.763, 22.206], [2.289, 7.173, 23.299], [3.834, 9.032, 16.008], [0.536, 5.88, 23.669], [0.539, 4.509, 22.201], [9.289, 6.114, 19.531], [7.534, 5.883, 23.676], [4.177, 0.325, 16.653], [0.823, 1.749, 19.472], [7.54, 3.075, 23.729], [2.743, 1.281, 15.551], [5.789, 3.395, 21.914], [7.627, 7.315, 19.952], [7.54, 8.324, 23.73], [4.038, 8.321, 23.728], [7.537, 4.513, 22.204], [5.398, 7.595, 18.767], [7.339, 8.707, 18.464], [9.44, 0.45, 19.576], [7.434, 10.213, 20.036], [2.289, 3.393, 21.909], [4.037, 3.072, 23.728], [7.612, 3.415, 17.971], [7.534, 0.634, 23.678], [9.277, 0.674, 21.718], [6.055, 2.551, 18.788], [9.003, 9.795, 18.049], [0.541, 3.071, 23.727], [2.284, 0.669, 21.717], [2.239, 10.844, 19.511], [10.254, 0.331, 15.513], [5.762, 3.792, 14.498], [5.563, 0.785, 19.54], [1.96, 4.348, 18.139], [9.294, 4.69, 17.961], [4.73, 6.161, 15.388], [0.539, 9.759, 22.201], [9.288, 8.648, 21.914], [5.784, 0.672, 21.718], [0.536, 0.63, 23.671], [4.039, 4.51, 22.201], [2.286, 5.919, 21.716], [8.941, 2.244, 18.89], [8.715, 7.15, 17.708], [5.789, 7.173, 23.303], [5.783, 5.922, 21.716], [5.958, 5.927, 19.66], [4.118, 5.061, 19.969], [2.965, 6.781, 17.839], [4.039, 0.63, 23.674], [7.579, 4.679, 20.014], [5.79, 8.646, 21.914], [5.844, 10.195, 17.893], [9.276, 5.923, 21.717], [9.55, 2.208, 15.077], [0.27, 3.369, 18.46], [9.288, 3.397, 21.914], [2.289, 1.924, 23.301], [4.566, 7.472, 16.872], [4.038, 5.879, 23.672], [0.461, 2.533, 16.564], [6.623, 7.989, 16.583], [0.553, 7.016, 19.287], [3.976, 3.769, 16.766], [3.787, 1.375, 18.426], [8.678, 5.457, 12.39], [7.54, 6.432, 16.647], [1.843, 10.348, 17.573], [7.389, 9.474, 14.492], [6.504, 5.265, 17.589], [6.066, 5.432, 14.581], [0.566, 9.804, 20.095], [2.838, 10.522, 13.113], [7.949, 2.525, 16.215], [7.579, 6.107, 14.96], [9.662, 4.097, 14.45], [1.2, 0.912, 16.312], [0.616, 8.099, 16.799], [7.432, 1.722, 13.272], [5.864, 2.15, 14.067], [0.406, 4.63, 20.116]]}, "run_times": ["melt and quench of 2 cells with the learned potential PET-MAD, 64 runs (162 atoms): 1,942 to 4,843 s each on 4 vCPUs (AMD EPYC, Intel Xeon).", "r²SCAN relaxation, 128 runs (162 atoms): 213 to 3,487 s each on 16 vCPUs (AMD EPYC, Intel Xeon).", "HSE06 single point, 4 runs (162 atoms): 489 to 642 s each on 16 vCPUs (AMD EPYC)."]}